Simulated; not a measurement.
{"formula": "InAlN2", "space_group": "Pna2_1", "property": "surface energy and band edges", "of": {"face": "(1 1 0)", "terminations": ["In, with N at 0.16 Å beneath it as cut", "InN, with InN at 0.33 Å beneath it as cut"]}, "method": {"name": "r²SCAN on a slab, with HSE06 for the band edges that are marked so", "program": "dft", "known_error": "In our tests on ten faces, ionisation energies were on average 0.4 eV off in HSE06 and 0.8 in r²SCAN, and up to 1.1 and 1.7 too low (MgO), and seven faces' affinities 0.3 and 0.4 eV off on average, and up to 0.9 and 1.2; the surface energy is untested."}, "notes": ["The band edges are the crystal's own, and leave out the face's states in the gap, which either side may hold.", "The cut breaks 8.5 In–N (2.15 to 2.17 Å) and 4.3 Al–N (1.90 Å) bonds per nm², for the two new faces together.", "The slab's two sides differ, so its energy and stress are their means, and any pair of numbers is in the order of the terminations.", "The slab is bare and stoichiometric. A learned potential (PET-OMat) chose its cut and starting positions, from which r²SCAN relaxed it, with its middle held. A reconstruction may have been missed.", "The remaining notes are on the crystal's structure and ground state.", "The gap in r²SCAN is typically 20 to 30% too narrow, by our tests."], "structure": {"cell": {"a": 5.714, "b": 6.646, "c": 5.359}, "sites": [["In", "4a", 0.0908, 0.1235, 0], ["Al", "4a", 0.0761, 0.6256, 0.0028], ["N", "4a", 0.0596, 0.6032, 0.3545], ["N", "4a", 0.1042, 0.147, 0.4061]], "relaxed_in": "r²SCAN", "starting_structure": "a calculated one from the Materials Project", "slab": {"atoms": 80, "thickness_A": 21.7, "surface_cell": {"a": 5.36, "b": 8.76, "gamma": 90.0}}}, "values": {"mean_surface_energy_J_per_m2": 1.89, "ionisation_energy_eV": [5.73, 5.65], "electron_affinity_eV": [3.69, 3.61], "ionisation_energy_hse06_eV": [6.16, 6.02], "electron_affinity_hse06_eV": [3.38, 3.24], "filled_surface_states_above_valence_top_eV": 0.37, "empty_surface_states_below_conduction_bottom_eV": 0.16, "mean_tensile_surface_stress_averaged_over_directions_N_per_m": -0.4, "outer_atoms_move_out_from_slab_middle_A": [{"In": -0.14}, {"In": -0.13, "N": -0.01}]}, "ground_state": {"method": "r²SCAN", "program": "dft", "energy_above_hull_meV_per_atom": 14, "magnetic_order": "none"}, "run_times": {"this_property": ["The learned potential PET-OMat, first guess at the structure, which DFT may not use (16 atoms): 8 s on 4 vCPUs (AMD EPYC).", "The learned potential PET-OMat, screening and relaxations of candidate slabs, 3 runs (at most 128 atoms): from 53 s (1 face) to 10 min (13 faces) on 16 vCPUs, summing to 13 min.", "r²SCAN relaxation in a fixed cell (32 atoms, 9 k-points, cell with vacuum, 5 steps): 62 s on 4 vCPUs (Intel Xeon Platinum 8488C).", "r²SCAN relaxation in a fixed cell, 7 runs (cell with vacuum): from 15 s (32 atoms, 9 k-points, 5 steps) to 38 s (80 atoms, 6 k-points, 5 steps) on 16 vCPUs, summing to 2.4 min.", "r²SCAN single point, 10 runs: from 10 s (16 atoms, 4×4×4 k-mesh) to 66 s (48 atoms, 12 k-points, cell with vacuum) on 4 vCPUs, summing to 4.4 min.", "r²SCAN single point, 6 runs (cell with vacuum): from 10 s (48 atoms, 6 k-points) to 45 s (80 atoms, 12 k-points) on 16 vCPUs (AMD EPYC), summing to 2.8 min.", "r²SCAN single point with band energies, 4 runs (cell with vacuum): from 40 s (48 atoms, 16 k-points, bands at 28 k-points) to 92 s (80 atoms, 12 k-points, bands at 29 k-points) on 16 vCPUs (AMD EPYC), summing to 3.8 min.", "r²SCAN single point with band energies, 2 runs (16 atoms, bands at 1 k-point): 10 s (54 k-points) and 10 s (36 k-points) on 4 vCPUs (AMD EPYC).", "HSE06 single point with band energies (16 atoms, 54 k-points, bands at 2 k-points): 35 s on 16 vCPUs (Intel Xeon).", "HSE06 single point, 4 runs (cell with vacuum): from 2.8 min (32 atoms, 9 k-points) to 8.2 min (48 atoms, 6 k-points) on 16 vCPUs (AMD EPYC), summing to 19 min.", "Together these used 11 vCPU-hours.", "These runs were for 4 cuts of its faces together."]}}